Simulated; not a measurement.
{"series": "Ions by the loss of OH from M(OH)(OMe), in the gas", "what_changes": "the central atom, M", "about": "These values are gathered from the members' own records, and the series may have further members that aren't given here. A pair of members is compared in the methods that have both. The methods disagree on it if two put it in opposite orders, each by more than any stated margin, and it's otherwise too close to tell if one is within that margin. Signs are counted likewise. A percentage is null where the mean size is within the margin. Agreement between methods doesn't show that they're right.", "quantities": [{"quantity": "the threshold at 0 K of dissociative attachment, with the electron on what is lost, in eV", "methods_and_checks": ["A threshold is the least energy that an electron has to bring for the parts at rest, with no barrier or resonance calculated, and a negative one means that the step gives out energy. Single points in PySCF, in a triple-zeta basis with diffuse functions (quadruple zeta for CCSD(T)), on ωB97X-D3(BJ) structures, with a shared spin–orbit shift and, unless the value is vertical, zero-point energy. A member may never have been made. Each ion has the lowest form that any start reached. Other isomers weren't searched for, and may lie lower. Thresholds of attachment aren't checked against measurements."], "members": [{"member": "e⁻ + Mg(OH)(OMe) → Mg(OMe) + OH⁻", "ωB97M-V": 2.98, "PBE0-D3(BJ)": 2.8, "r²SCAN-D4": 2.82, "B2GP-PLYP-D3(BJ)": 2.86, "CCSD(T)": 2.94}, {"member": "e⁻ + Se(OH)(OMe) → Se(OMe) + OH⁻", "ωB97M-V": 1.14, "PBE0-D3(BJ)": 1.21, "r²SCAN-D4": 1.17, "B2GP-PLYP-D3(BJ)": 1.07, "CCSD(T)": 1.12}, {"member": "e⁻ + Te(OH)(OMe) → Te(OMe) + OH⁻", "ωB97M-V": 1.12, "PBE0-D3(BJ)": 1.19, "r²SCAN-D4": 1.15, "B2GP-PLYP-D3(BJ)": 1.07, "CCSD(T)": 1.13}], "agreement": {"margin": 0.05, "all methods": {"on_each_member's_sign": {"agree": 3, "disagree": 0}, "on_each_pair's_order": {"agree": 2, "disagree": 0, "too_close_to_tell": 1}}, "PBE0-D3(BJ) against ωB97M-V": {"on_each_member's_sign": {"agree": 3, "disagree": 0}, "on_each_pair's_order": {"agree": 2, "disagree": 0, "too_close_to_tell": 1}, "mean_difference": -0.0133, "mean_absolute_difference_as_percent_of_the_mean_size": 6.1, "mean_absolute_difference_in_changes_between_members_as_percent_of_their_mean_size": 13.4}, "r²SCAN-D4 against ωB97M-V": {"on_each_member's_sign": {"agree": 3, "disagree": 0}, "on_each_pair's_order": {"agree": 2, "disagree": 0, "too_close_to_tell": 1}, "mean_difference": -0.0333, "mean_absolute_difference_as_percent_of_the_mean_size": 4.2, "mean_absolute_difference_in_changes_between_members_as_percent_of_their_mean_size": 10.2}, "B2GP-PLYP-D3(BJ) against ωB97M-V": {"on_each_member's_sign": {"agree": 3, "disagree": 0}, "on_each_pair's_order": {"agree": 2, "disagree": 0, "too_close_to_tell": 1}, "mean_difference": -0.08, "mean_absolute_difference_as_percent_of_the_mean_size": 4.6, "mean_absolute_difference_in_changes_between_members_as_percent_of_their_mean_size": 3.8}, "CCSD(T) against ωB97M-V": {"on_each_member's_sign": {"agree": 3, "disagree": 0}, "on_each_pair's_order": {"agree": 2, "disagree": 0, "too_close_to_tell": 1}, "mean_difference": -0.0167, "mean_absolute_difference_as_percent_of_the_mean_size": 1.3, "mean_absolute_difference_in_changes_between_members_as_percent_of_their_mean_size": 2.7}}}, {"quantity": "the threshold at 0 K of dissociative ionisation, in eV", "methods_and_checks": ["A threshold is the least energy that an electron has to bring for the parts at rest, with no barrier or resonance calculated, and a negative one means that the step gives out energy. Single points in PySCF, in a triple-zeta basis with diffuse functions (quadruple zeta for CCSD(T)), on ωB97X-D3(BJ) structures, with a shared spin–orbit shift and, unless the value is vertical, zero-point energy. A member may never have been made. Each ion has the lowest form that any start reached. Other isomers weren't searched for, and may lie lower. The check that follows covers only the members that are marked as within it. On 16 measured thresholds of dissociative ionisation (of halomethanes, three hydrides and three carbonyls), ωB97M-V is off by a mean of 0.25 eV (2.1%), which passes the limit of 3% that was set beforehand, as do its trends."], "members": [{"member": "e⁻ + Mg(OH)(OMe) → Mg(OMe)⁺ + OH + 2 e⁻", "ωB97M-V": 11.96, "PBE0-D3(BJ)": 11.88, "r²SCAN-D4": 11.88, "B2GP-PLYP-D3(BJ)": 11.99, "CCSD(T)": 12.04}, {"member": "e⁻ + Se(OH)(OMe) → Se(OMe)⁺ + OH + 2 e⁻", "ωB97M-V": 11.58, "PBE0-D3(BJ)": 11.49, "r²SCAN-D4": 11.43, "B2GP-PLYP-D3(BJ)": 11.45, "CCSD(T)": 11.64}, {"member": "e⁻ + Te(OH)(OMe) → Te(OMe)⁺ + OH + 2 e⁻", "ωB97M-V": 11.17, "PBE0-D3(BJ)": 11.06, "r²SCAN-D4": 11.01, "B2GP-PLYP-D3(BJ)": 11.05, "CCSD(T)": 11.21}], "agreement": {"margin": 0.05, "all methods": {"on_each_member's_sign": {"agree": 3, "disagree": 0}, "on_each_pair's_order": {"agree": 3, "disagree": 0}}, "PBE0-D3(BJ) against ωB97M-V": {"on_each_member's_sign": {"agree": 3, "disagree": 0}, "on_each_pair's_order": {"agree": 3, "disagree": 0}, "mean_difference": -0.0933, "mean_absolute_difference_as_percent_of_the_mean_size": 0.8, "mean_absolute_difference_in_changes_between_members_as_percent_of_their_mean_size": 3.8}, "r²SCAN-D4 against ωB97M-V": {"on_each_member's_sign": {"agree": 3, "disagree": 0}, "on_each_pair's_order": {"agree": 3, "disagree": 0}, "mean_difference": -0.13, "mean_absolute_difference_as_percent_of_the_mean_size": 1.1, "mean_absolute_difference_in_changes_between_members_as_percent_of_their_mean_size": 10.1}, "B2GP-PLYP-D3(BJ) against ωB97M-V": {"on_each_member's_sign": {"agree": 3, "disagree": 0}, "on_each_pair's_order": {"agree": 3, "disagree": 0}, "mean_difference": -0.0733, "mean_absolute_difference_as_percent_of_the_mean_size": 0.8, "mean_absolute_difference_in_changes_between_members_as_percent_of_their_mean_size": 20.3}, "CCSD(T) against ωB97M-V": {"on_each_member's_sign": {"agree": 3, "disagree": 0}, "on_each_pair's_order": {"agree": 3, "disagree": 0}, "mean_difference": 0.06, "mean_absolute_difference_as_percent_of_the_mean_size": 0.5, "mean_absolute_difference_in_changes_between_members_as_percent_of_their_mean_size": 5.1}}}, {"quantity": "the threshold at 0 K of dissociative attachment, with the electron on what remains, in eV", "methods_and_checks": ["A threshold is the least energy that an electron has to bring for the parts at rest, with no barrier or resonance calculated, and a negative one means that the step gives out energy. Single points in PySCF, in a triple-zeta basis with diffuse functions (quadruple zeta for CCSD(T)), on ωB97X-D3(BJ) structures, with a shared spin–orbit shift and, unless the value is vertical, zero-point energy. A member may never have been made. Each ion has the lowest form that any start reached. Other isomers weren't searched for, and may lie lower. Thresholds of attachment aren't checked against measurements."], "members": [{"member": "e⁻ + Mg(OH)(OMe) → Mg(OMe)⁻ + OH", "ωB97M-V": 3.43, "PBE0-D3(BJ)": 3.21, "r²SCAN-D4": 3.36, "B2GP-PLYP-D3(BJ)": 3.51, "CCSD(T)": 3.51}, {"member": "e⁻ + Se(OH)(OMe) → Se(OMe)⁻ + OH", "ωB97M-V": 1.03, "PBE0-D3(BJ)": 1.03, "r²SCAN-D4": 1.02, "B2GP-PLYP-D3(BJ)": 1.03, "CCSD(T)": 1.05}, {"member": "e⁻ + Te(OH)(OMe) → Te(OMe)⁻ + OH", "ωB97M-V": 0.96, "PBE0-D3(BJ)": 0.93, "r²SCAN-D4": 0.96, "B2GP-PLYP-D3(BJ)": 1.0, "CCSD(T)": 1.02}], "agreement": {"margin": 0.05, "all methods": {"on_each_member's_sign": {"agree": 3, "disagree": 0}, "on_each_pair's_order": {"agree": 2, "disagree": 0, "too_close_to_tell": 1}}, "PBE0-D3(BJ) against ωB97M-V": {"on_each_member's_sign": {"agree": 3, "disagree": 0}, "on_each_pair's_order": {"agree": 3, "disagree": 0}, "mean_difference": -0.0833, "mean_absolute_difference_as_percent_of_the_mean_size": 4.6, "mean_absolute_difference_in_changes_between_members_as_percent_of_their_mean_size": 8.9}, "r²SCAN-D4 against ωB97M-V": {"on_each_member's_sign": {"agree": 3, "disagree": 0}, "on_each_pair's_order": {"agree": 3, "disagree": 0}, "mean_difference": -0.0267, "mean_absolute_difference_as_percent_of_the_mean_size": 1.5, "mean_absolute_difference_in_changes_between_members_as_percent_of_their_mean_size": 2.8}, "B2GP-PLYP-D3(BJ) against ωB97M-V": {"on_each_member's_sign": {"agree": 3, "disagree": 0}, "on_each_pair's_order": {"agree": 2, "disagree": 0, "too_close_to_tell": 1}, "mean_difference": 0.04, "mean_absolute_difference_as_percent_of_the_mean_size": 2.2, "mean_absolute_difference_in_changes_between_members_as_percent_of_their_mean_size": 3.2}, "CCSD(T) against ωB97M-V": {"on_each_member's_sign": {"agree": 3, "disagree": 0}, "on_each_pair's_order": {"agree": 2, "disagree": 0, "too_close_to_tell": 1}, "mean_difference": 0.0533, "mean_absolute_difference_as_percent_of_the_mean_size": 3.0, "mean_absolute_difference_in_changes_between_members_as_percent_of_their_mean_size": 2.4}}}]}